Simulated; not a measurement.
{"formula": "Mg5Ag3", "space_group": "I4/mmm", "property": "Bader charges", "method": {"name": "r²SCAN, with Bader's analysis of the density", "program": "our DFT code", "known_error": "In our tests on over 100 crystals, our DFT code's and VASP's mean charges of an element differed by 0.01 e in the median, and by about 0.3 e at most, in perchlorates, where our DFT code's match a calculation with all the electrons."}, "notes": ["Sites are numbered by element in the order of the structure's list, and are given only where an element's atoms differ by 0.05 e or more.", "A Bader charge is not an oxidation state: in a salt it's usually smaller, and in an alloy it also counts how the atoms share the space.", "Our own script averages the atoms' charges, and gives any maximum of the density on a bond between two like atoms of a non-metal or metalloid to those atoms.", "Electrons between the atoms, as in an electride, count as an atom's unless the density has a maximum there."], "structure": {"cell": {"a": 4.709, "c": 13.597}, "sites": [["Mg", "2a", 0, 0, 0], ["Mg", "8g", 0, 0.5, 0.132], ["Ag", "2b", 0, 0, 0.5], ["Ag", "4e", 0, 0, 0.2469]], "relaxed_in": "r²SCAN", "starting_structure": "a calculated one from the Alexandria database"}, "values": {"mean_charges_e": {"Mg": 1.38, "Ag": -2.29}, "charges_of_unlike_sites_e": {"Mg1": 0.91, "Mg2": 1.49, "Ag1": -2.69, "Ag2": -2.1}, "mean_basin_volumes_Å3": {"Mg": 8.0, "Ag": 37.0}}, "ground_state": {"method": "r²SCAN", "program": "our DFT code", "energy_above_hull_meV_per_atom": 21, "magnetic_order": "none"}, "notes_on_the_results": {"notes": ["The remaining notes are on the crystal's structure and ground state.", "The crystal's relaxation began in space group Fmmm with 8 atoms in the primitive cell, and ended within 0.03 Å of the higher symmetry of space group I4/mmm."]}, "run_times": {"this_property": ["Our DFT code, r²SCAN single point with Bader charges (8 atoms, 576 k-points): 19 s on 4 vCPUs (AMD EPYC)."]}}